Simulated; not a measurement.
{"formula": "La3Ga3Ge", "space_group": "Imm2", "property": "magnetic moments under pressure", "method": {"name": "r²SCAN, from cells of slightly less and more volume with the shape and atoms relaxed, at 0 K", "program": "dft", "known_error": "In our tests of r²SCAN on three strongly magnetic metals, the net moment's fall with pressure was within 12% of the measured one in two of them, but three times too small in YFe₂, and in 29 crystals whose d ln m/d ln V was 1 or more, another meta-GGA found no magnetic order in half, and typically differed by a factor of two in the rest."}, "caution": "The crystal's structure or ground state is in some doubt; see the notes after the results.", "structure": {"cell": {"a": 4.229, "b": 4.523, "c": 19.145}, "sites": [["La", "2a", 0, 0, 0], ["La", "2a", 0, 0, 0.3702], ["La", "2b", 0, 0.5, 0.6825], ["Ga", "2a", 0, 0, 0.5438], ["Ga", "2a", 0, 0, 0.8221], ["Ga", "2b", 0, 0.5, 0.2508], ["Ge", "2b", 0, 0.5, 0.1207]], "relaxed_in": "r²SCAN", "starting_structure": "a calculated one from the Alexandria database"}, "values": {"log_moment_slope_with_log_volume": 1.22, "hydrostatic_bulk_modulus_GPa": 59.6}, "ground_state": {"method": "r²SCAN", "program": "dft", "energy_above_hull_meV_per_atom": 58, "magnetic_order": "ferromagnetic", "kind_of_order_is_decided_in_this_method": false}, "notes_on_the_results": {"notes": ["With 2% less and more volume (steps of 0.02 in ln V), and the shape and atoms relaxed, in the same magnetic order, the pressure changes by +1.23 and −1.15 GPa, which is a bulk modulus of 59.6 GPa. Each 1% of volume changes a by 0.32%, b by 0.39% and c by 0.29%.", "The integral of the spin density's size, which is 0.18 μB per atom, changes by −2.93% when squeezed and by +1.93% when stretched, so d ln m/d ln V is 1.22. The net moment changes by −0.040 and +0.028 μB per formula unit.", "The remaining notes are on the crystal's structure and ground state.", "The magnetic order is undecided, since the lowest states are too close to rank with confidence. DFT often gives a metal weak moments that the real one lacks, so this one's may not be real."]}, "run_times": {"this_property": ["r²SCAN relaxation in a fixed cell, 6 runs (7 atoms, 512 k-points, spin-polarised): from 49 s (2 steps) to 71 s (4 steps) on 16 vCPUs (AMD EPYC), summing to 6.1 min."]}}